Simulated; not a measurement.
{"series": "addition to dangling bonds, as the face changes (reaction: SiH₂(g) → SiH₂*; crystal: diamond; cover of the other sites: H; other atom's group: H; at a bare C atom)", "what_changes": "the face", "about": "These values are gathered from the members' own records, and the series may have further members that aren't given here. A pair of members is compared in the methods that have both. The methods disagree on it if two put it in opposite orders, each by more than any stated margin, and it's otherwise too close to tell if one is within that margin. Signs are counted likewise. A percentage is null where the mean size is within the margin. Agreement between methods doesn't show that they're right.", "quantities": [{"quantity": "the largest rise on the whole way from the reactants to the products, any desorption included, in eV", "methods_and_checks": ["Plane-wave PAW DFT on slabs in the DFT code, with no zero-point terms. A learned potential proposed the structures, r²SCAN+rVV10 converged them, and any other method is a single point on those. This sort of step missed our check against measurements. Against the measured activation energy of acetylene's sticking on Si(001), with zero-point terms added and the lowest of our mechanisms, r²SCAN+rVV10 was 0.50 eV too low (311% of its size). On the same structures the error was 0.48 eV (302%) in HSE06-D3(BJ), 0.41 eV (255%) in rev-vdW-DF2, 0.01 eV (6%) in RPBE. An apparent activation energy of sticking is only a rough measure of the saddle's energy from the gas. RPBE has no dispersion term, so can put a state that dispersion binds, as it does a large adsorbed molecule, far too high. The methods' agreement is therefore also counted without it. A value “on a cluster” is a hybrid's on the slab, corrected to the named method on a cluster that is cut from it, and so isn't independent of that hybrid's."], "members": [{"member": "(001)-2×1", "note": "No saddle was found. Its own record lists a doubt.", "r²SCAN+rVV10": 0.0}, {"member": "(110)", "note": "No saddle was found. Its own record lists a doubt.", "r²SCAN+rVV10": 0.0}, {"member": "(111)", "note": "No saddle was found. Its own record lists a doubt.", "r²SCAN+rVV10": 0.0}]}, {"quantity": "the reaction energy, in eV", "methods_and_checks": ["Plane-wave PAW DFT on slabs in the DFT code, with no zero-point terms. A learned potential proposed the structures, r²SCAN+rVV10 converged them, and any other method is a single point on those. This sort of step missed our check against measurements. Against the measured activation energy of acetylene's sticking on Si(001), with zero-point terms added and the lowest of our mechanisms, r²SCAN+rVV10 was 0.50 eV too low (311% of its size). On the same structures the error was 0.48 eV (302%) in HSE06-D3(BJ), 0.41 eV (255%) in rev-vdW-DF2, 0.01 eV (6%) in RPBE. An apparent activation energy of sticking is only a rough measure of the saddle's energy from the gas. RPBE has no dispersion term, so can put a state that dispersion binds, as it does a large adsorbed molecule, far too high. The methods' agreement is therefore also counted without it. A value “on a cluster” is a hybrid's on the slab, corrected to the named method on a cluster that is cut from it, and so isn't independent of that hybrid's."], "members": [{"member": "(001)-2×1", "note": "Its own record lists a doubt.", "r²SCAN+rVV10": -3.06, "CCSD(T) on a cluster": -2.95, "HSE06-D3(BJ)": -3.14, "rev-vdW-DF2": -2.89, "RPBE": -2.26, "ωB97M-V": -2.88}, {"member": "(110)", "note": "Its own record lists a doubt.", "r²SCAN+rVV10": -2.37, "CCSD(T) on a cluster": -2.24, "HSE06-D3(BJ)": -2.47, "rev-vdW-DF2": -2.23, "RPBE": -1.55, "ωB97M-V": -2.18}, {"member": "(111)", "note": "Its own record lists a doubt.", "r²SCAN+rVV10": -2.69, "CCSD(T) on a cluster": -2.65, "HSE06-D3(BJ)": -2.81, "rev-vdW-DF2": -2.52, "RPBE": -1.86, "ωB97M-V": -2.56}], "agreement": {"margin": 0.03, "all methods but CCSD(T) on a cluster and RPBE": {"on_each_member's_sign": {"agree": 3, "disagree": 0}, "on_each_pair's_order": {"agree": 3, "disagree": 0}}, "all methods": {"on_each_member's_sign": {"agree": 3, "disagree": 0}, "on_each_pair's_order": {"agree": 3, "disagree": 0}}, "HSE06-D3(BJ) against r²SCAN+rVV10": {"on_each_member's_sign": {"agree": 3, "disagree": 0}, "on_each_pair's_order": {"agree": 3, "disagree": 0}, "mean_difference": -0.1, "mean_absolute_difference_as_percent_of_the_mean_size": 3.7, "mean_absolute_difference_in_changes_between_members_as_percent_of_their_mean_size": 5.8}, "rev-vdW-DF2 against r²SCAN+rVV10": {"on_each_member's_sign": {"agree": 3, "disagree": 0}, "on_each_pair's_order": {"agree": 3, "disagree": 0}, "mean_difference": 0.16, "mean_absolute_difference_as_percent_of_the_mean_size": 5.9, "mean_absolute_difference_in_changes_between_members_as_percent_of_their_mean_size": 4.3}, "ωB97M-V against r²SCAN+rVV10": {"on_each_member's_sign": {"agree": 3, "disagree": 0}, "on_each_pair's_order": {"agree": 3, "disagree": 0}, "mean_difference": 0.167, "mean_absolute_difference_as_percent_of_the_mean_size": 6.2, "mean_absolute_difference_in_changes_between_members_as_percent_of_their_mean_size": 8.7}, "CCSD(T) on a cluster against r²SCAN+rVV10": {"on_each_member's_sign": {"agree": 3, "disagree": 0}, "on_each_pair's_order": {"agree": 3, "disagree": 0}, "mean_difference": 0.0933, "mean_absolute_difference_as_percent_of_the_mean_size": 3.4, "mean_absolute_difference_in_changes_between_members_as_percent_of_their_mean_size": 13.0}, "RPBE against r²SCAN+rVV10": {"on_each_member's_sign": {"agree": 3, "disagree": 0}, "on_each_pair's_order": {"agree": 3, "disagree": 0}, "mean_difference": 0.817, "mean_absolute_difference_as_percent_of_the_mean_size": 30.2, "mean_absolute_difference_in_changes_between_members_as_percent_of_their_mean_size": 4.3}}}]}